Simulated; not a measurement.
{"formula": "CoPdAs4", "space_group": "P2/m", "property": "relaxed structure and formation energy", "method": {"name": "r²SCAN", "program": "dft", "known_error": "On compounds other than oxides and halides in our tests, it missed measured formation enthalpies by 0.06 eV per atom and volumes by 1.6% on average. Its competing phases and elements may have used any of our builds. Put on one zero, their energies agreed within 0.13 meV per atom in nine of ten, but about one magnetic run in fifty ended in another state."}, "notes": ["A learned potential took the relaxation's first steps, and DFT finished it. No distortion of lower symmetry was looked for, except any that an order of spins or orbitals brings, so the crystal may be unstable against one.", "The hull is built from a list of measured and predicted phases of these elements, in the same method. Most of those were relaxed by a learned potential and then loosely by DFT, which in a few left the potential's cell as it was.", "In our tests the cohesive energies of 22 transition metals missed by 0.4 eV per atom on average, and a compound carries its elements' errors in proportion.", "The states at the Fermi level are averaged over about 0.1 eV.", "A label such as As1 counts that element's sites, in the structure's order.", "Our list of phases has no other structure of this formula, so none was compared.", "r²SCAN puts the magnetic metals Cr, Fe and Co too low in energy beside many of their compounds, so one that has been made can seem unstable, most of all where that element is among its competing phases. In our tests, the formation energies of CoSb, Co₂P, Zr₂Co, HfCo₂, FeGe, FeSi and Cr₃Si lay about 0.1 to 0.2 eV per atom above measured ones, but those of Pt's alloys with Cr or Fe (CrPt₃, FePt, FePt₃ and Fe₃Pt) lay about as far below."], "structure": {"cell": {"a": 4.957, "b": 3.472, "c": 5.942, "beta": 89.97}, "sites": [["Co", "1a", 0, 0, 0], ["Pd", "1h", 0.5, 0.5, 0.5], ["As", "2m", 0.1779, 0, 0.6422], ["As", "2n", 0.2939, 0.5, 0.1157]], "relaxed_in": "r²SCAN", "before_relaxation": {"source": "a calculated one, made by putting other elements into a structure from the Materials Project or the Crystallography Open Database and relaxing it with the learned potential PET-OMat", "space_group": "P2/m", "cell": {"a": 4.97, "b": 3.533, "c": 5.982, "beta": 90.2}, "sites": [["Co", "1a", 0, 0, 0], ["Pd", "1h", 0.5, 0.5, 0.5], ["As", "2m", 0.182, 0, 0.6432], ["As", "2n", 0.2895, 0.5, 0.1158]]}}, "values": {"formation_energy_eV_per_atom": -0.294, "energy_above_hull_meV_per_atom": 17, "cohesive_energy_eV_per_atom": 3.68, "band_gap_eV": 0.0, "states_at_fermi_level_per_eV_per_atom": 0.21, "unenhanced_sommerfeld_coefficient_mJ_per_K2_per_mol_of_atoms": 0.5, "density_g_per_cm3": 7.55, "volume_Å3_per_atom": 17.05, "magnetic_order": "none", "dimensions_of_bonding": 3, "is_polar": false, "nearest_neighbours_Å": {"Co–As": 2.3, "Pd–As": 2.5}, "neighbours": {"Co": "6 As (2 at 2.30 and 4 at 2.37 Å) [CoAs₆ octahedron, angles 86 to 94°]", "Pd": "6 As (2 at 2.50 and 4 at 2.51 Å) [PdAs₆ octahedron]", "As1": "1 Co at 2.30 Å, 1 As at 2.44 Å and 2 Pd at 2.51 Å", "As2": "2 Co at 2.37 Å, 1 As at 2.46 Å and 1 Pd at 2.50 Å"}, "shortest_distances_of_other_pairs_Å": {"Co–Co": 3.47, "Pd–Pd": 3.47}, "lowest_mixture_of_other_formulas": [{"formula": "CoAs2", "space_group": "P2_1/c", "share_of_atoms": 0.5, "formation_energy_eV_per_atom": -0.277, "structure_is_from": "the Materials Project"}, {"formula": "PdAs2", "space_group": "Pa-3", "share_of_atoms": 0.5, "formation_energy_eV_per_atom": -0.345, "structure_is_from": "the Materials Project"}], "energy_above_that_mixture_meV_per_atom": 17}, "notes_on_the_results": {"notes": ["Through its 6 As, Co shares edges with 2 Co, and corners with 8 Pd. Through its 6 As, Pd shares edges with 2 Pd, and corners with 8 Co.", "The formation energy is relative to ferromagnetic fcc Co (lower in r²SCAN than its usual form), fcc Pd (ferromagnetic in r²SCAN, unlike the real metal; the moments lower that metal by about 10 meV per Pd atom) and black As (not its usual form).", "No lower state came from starting with parallel or opposed spins."]}, "run_times": {"relaxation_and_ground_state": ["The learned potential PET-OMat, first guess at the structure, which DFT may not use (6 atoms): 7 s on 4 vCPUs (Intel Xeon).", "r²SCAN single point, 9 runs (6 atoms): from 5 s (320 k-points, light settings) to 44 s (300 k-points, spin-polarised, light settings) on 4 vCPUs, summing to 2.2 min.", "r²SCAN single point, 4 runs (12 atoms, spin-polarised, light settings): from 6 s (150 k-points) to 14 s (160 k-points) on 16 vCPUs (AMD EPYC), summing to 39 s.", "r²SCAN relaxation (6 atoms, 360 k-points, 6 steps): 24 s on 4 vCPUs (Intel Xeon 6975P-C).", "r²SCAN single point with band energies (6 atoms, 420 k-points, bands at 572 k-points): 56 s on 4 vCPUs (Intel Xeon Platinum 8259CL).", "Together these used 25 vCPU-minutes."]}}